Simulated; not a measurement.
{"formula": "ZnAl4S7", "space_group": "Pmn2_1", "property": "infrared spectrum", "method": {"name": "r²SCAN+rVV10, from the harmonic vibrations at Γ and the Born charges, with the response to a field in r²SCAN", "program": "dft", "known_error": "In our tests of r²SCAN on 200 measured infrared and Raman lines of 41 crystals, half of the frequencies were within 1.6% and nine in ten within 7%, soft ones worst, but no intensity was compared with a measurement."}, "notes": ["By symmetry, the optical modes are 17A2, seen in Raman spectra alone; and 18A1 + 16B1 + 18B2, seen in both Raman and infrared spectra.", "Only a few kinds of bond are examined in naming a mode's motion, so it may also stretch others.", "The lines are at their harmonic, transverse frequencies. Stability away from Γ wasn't calculated. Intensities are areas, averaged over directions and for a mole of the formula as it's written. A relative one has the largest as 100, and is null where symmetry forbids the line. Brackets give the direction of the field that is absorbed. Only the main shares of the kinetic energy are given.", "The remaining notes are on the crystal's structure and ground state.", "The gap in r²SCAN+rVV10 is typically 20 to 30% too narrow, by our tests."], "caution": "Some of these results are doubtful; see the notes after them.", "values": {"infrared_active_lines": 52, "strongest_line_cm-1": 450, "its_intensity_km_per_mol": 765, "total_intensity_km_per_mol": 5193, "highest_polar_longitudinal_frequency_cm-1": 554, "lines": [{"frequency_cm-1": 43, "symmetry": "B1 (∥ a)", "relative_intensity": 0, "raman_active": true, "kinetic_energy": "S 68%, Al 31%"}, {"frequency_cm-1": 59, "symmetry": "A1 (∥ c)", "relative_intensity": 0, "raman_active": true, "kinetic_energy": "Zn 87%"}, {"frequency_cm-1": 61, "symmetry": "A2", "relative_intensity": null, "raman_active": true, "kinetic_energy": "S 72%, Al 28%"}, {"frequency_cm-1": 69, "symmetry": "A2", "relative_intensity": null, "raman_active": true, "kinetic_energy": "S 53%, Zn 37%"}, {"frequency_cm-1": 70, "symmetry": "B2 (∥ b)", "relative_intensity": 0, "raman_active": true, "kinetic_energy": "Zn 74%, S 16%"}, {"frequency_cm-1": 72, "symmetry": "B2 (∥ b)", "relative_intensity": 0, "raman_active": true, "kinetic_energy": "Zn 45%, S 42%"}, {"frequency_cm-1": 86, "symmetry": "A1 (∥ c)", "relative_intensity": 1, "raman_active": true, "kinetic_energy": "S 68%, Al 21%"}, {"frequency_cm-1": 90, "symmetry": "A2", "relative_intensity": null, "raman_active": true, "kinetic_energy": "S 80%, Al 20%"}, {"frequency_cm-1": 98, "symmetry": "B1 (∥ a)", "relative_intensity": 0, "raman_active": true, "kinetic_energy": "S 80%"}, {"frequency_cm-1": 106, "symmetry": "B2 (∥ b)", "relative_intensity": 0, "raman_active": true, "kinetic_energy": "S 74%, Al 25%"}, {"frequency_cm-1": 108, "symmetry": "A2", "relative_intensity": null, "raman_active": true, "kinetic_energy": "S 73%, Al 26%"}, {"frequency_cm-1": 116, "symmetry": "B1 (∥ a)", "relative_intensity": 2, "raman_active": true, "kinetic_energy": "S 79%"}, {"frequency_cm-1": 117, "symmetry": "A1 (∥ c)", "relative_intensity": 3, "raman_active": true, "kinetic_energy": "S 57%, Zn 24%, Al 19%"}, {"frequency_cm-1": 120, "symmetry": "B2 (∥ b)", "relative_intensity": 0, "raman_active": true, "kinetic_energy": "S 91%"}, {"frequency_cm-1": 122, "symmetry": "A1 (∥ c)", "relative_intensity": 0, "raman_active": true, "kinetic_energy": "S 72%, Zn 17%"}, {"frequency_cm-1": 133, "symmetry": "A1 (∥ c)", "relative_intensity": 2, "raman_active": true, "kinetic_energy": "S 79%, Al 16%"}, {"frequency_cm-1": 133, "symmetry": "A2", "relative_intensity": null, "raman_active": true, "kinetic_energy": "S 62%, Al 35%"}, {"frequency_cm-1": 142, "symmetry": "B1 (∥ a)", "relative_intensity": 1, "raman_active": true, "kinetic_energy": "S 59%, Al 27%"}, {"frequency_cm-1": 144, "symmetry": "B2 (∥ b)", "relative_intensity": 3, "raman_active": true, "kinetic_energy": "S 70%, Zn 16%"}, {"frequency_cm-1": 150, "symmetry": "A2", "relative_intensity": null, "raman_active": true, "kinetic_energy": "S 61%, Al 31%"}, {"frequency_cm-1": 170, "symmetry": "B1 (∥ a)", "relative_intensity": 0, "raman_active": true, "kinetic_energy": "S 53%, Al 47%"}, {"frequency_cm-1": 172, "symmetry": "A1 (∥ c)", "relative_intensity": 5, "raman_active": true, "kinetic_energy": "S 68%, Al 29%"}, {"frequency_cm-1": 175, "symmetry": "B2 (∥ b)", "relative_intensity": 0, "raman_active": true, "kinetic_energy": "S 83%, Al 17%"}, {"frequency_cm-1": 175, "symmetry": "A1 (∥ c)", "relative_intensity": 0, "raman_active": true, "kinetic_energy": "S 60%, Al 39%"}, {"frequency_cm-1": 184, "symmetry": "B1 (∥ a)", "relative_intensity": 0, "raman_active": true, "kinetic_energy": "S 60%, Al 30%"}, {"frequency_cm-1": 184, "symmetry": "B2 (∥ b)", "relative_intensity": 0, "raman_active": true, "kinetic_energy": "S 60%, Al 36%"}, {"frequency_cm-1": 186, "symmetry": "A2", "relative_intensity": null, "raman_active": true, "kinetic_energy": "S 45%, Al 40%"}, {"frequency_cm-1": 199, "symmetry": "B1 (∥ a)", "relative_intensity": 3, "raman_active": true, "kinetic_energy": "S 61%, Al 39%"}, {"frequency_cm-1": 200, "symmetry": "B2 (∥ b)", "relative_intensity": 3, "raman_active": true, "kinetic_energy": "S 51%, Al 44%"}, {"frequency_cm-1": 203, "symmetry": "A1 (∥ c)", "relative_intensity": 0, "raman_active": true, "kinetic_energy": "S 72%, Al 28%"}, {"frequency_cm-1": 209, "symmetry": "A2", "relative_intensity": null, "raman_active": true, "kinetic_energy": "S 50%, Al 49%"}, {"frequency_cm-1": 213, "symmetry": "A1 (∥ c)", "relative_intensity": 0, "raman_active": true, "kinetic_energy": "S 56%, Al 39%"}, {"frequency_cm-1": 223, "symmetry": "A2", "relative_intensity": null, "raman_active": true, "kinetic_energy": "S 80%"}, {"frequency_cm-1": 261, "symmetry": "B2 (∥ b)", "relative_intensity": 0, "raman_active": true, "kinetic_energy": "S 70%, Al 29%"}, {"frequency_cm-1": 283, "symmetry": "B1 (∥ a)", "relative_intensity": 2, "raman_active": true, "kinetic_energy": "S 55%, Al 32%"}, {"frequency_cm-1": 304, "symmetry": "A1 (∥ c)", "relative_intensity": 0, "raman_active": true, "kinetic_energy": "S 74%, Al 26%"}, {"frequency_cm-1": 333, "symmetry": "B2 (∥ b)", "relative_intensity": 0, "raman_active": true, "kinetic_energy": "S 79%, Zn 16%", "motion": "stretches Zn–S"}, {"frequency_cm-1": 334, "symmetry": "A2", "relative_intensity": null, "raman_active": true, "kinetic_energy": "S 44%, Al 39%, Zn 17%"}, {"frequency_cm-1": 344, "symmetry": "A1 (∥ c)", "relative_intensity": 9, "raman_active": true, "kinetic_energy": "S 59%, Zn 28%", "motion": "stretches Zn–S"}, {"frequency_cm-1": 346, "symmetry": "B2 (∥ b)", "relative_intensity": 2, "raman_active": true, "kinetic_energy": "S 79%, Al 19%"}, {"frequency_cm-1": 348, "symmetry": "B1 (∥ a)", "relative_intensity": 0, "raman_active": true, "kinetic_energy": "S 92%"}, {"frequency_cm-1": 350, "symmetry": "A1 (∥ c)", "relative_intensity": 19, "raman_active": true, "kinetic_energy": "S 89%"}, {"frequency_cm-1": 361, "symmetry": "B2 (∥ b)", "relative_intensity": 5, "raman_active": true, "kinetic_energy": "S 76%", "motion": "stretches Zn–S and Al–S"}, {"frequency_cm-1": 363, "symmetry": "A2", "relative_intensity": null, "raman_active": true, "kinetic_energy": "S 88%", "motion": "stretches Al–S"}, {"frequency_cm-1": 364, "symmetry": "B1 (∥ a)", "relative_intensity": 8, "raman_active": true, "kinetic_energy": "S 57%, Al 27%, Zn 16%", "motion": "stretches Zn–S and Al–S"}, {"frequency_cm-1": 404, "symmetry": "B2 (∥ b)", "relative_intensity": 31, "raman_active": true, "kinetic_energy": "Al 71%, S 29%", "motion": "stretches Al–S"}, {"frequency_cm-1": 406, "symmetry": "A2", "relative_intensity": null, "raman_active": true, "kinetic_energy": "S 56%, Al 44%", "motion": "stretches Al–S"}, {"frequency_cm-1": 406, "symmetry": "A1 (∥ c)", "relative_intensity": 94, "raman_active": true, "kinetic_energy": "S 55%, Al 45%", "motion": "stretches Al–S"}, {"frequency_cm-1": 408, "symmetry": "B1 (∥ a)", "relative_intensity": 6, "raman_active": true, "kinetic_energy": "S 55%, Al 43%", "motion": "stretches Al–S"}, {"frequency_cm-1": 411, "symmetry": "A2", "relative_intensity": null, "raman_active": true, "kinetic_energy": "S 53%, Al 47%", "motion": "stretches Al–S"}, {"frequency_cm-1": 411, "symmetry": "B1 (∥ a)", "relative_intensity": 73, "raman_active": true, "kinetic_energy": "Al 57%, S 43%", "motion": "stretches Al–S"}, {"frequency_cm-1": 414, "symmetry": "A1 (∥ c)", "relative_intensity": 32, "raman_active": true, "kinetic_energy": "S 52%, Al 48%", "motion": "stretches Al–S"}, {"frequency_cm-1": 418, "symmetry": "B2 (∥ b)", "relative_intensity": 1, "raman_active": true, "kinetic_energy": "S 59%, Al 41%", "motion": "stretches Al–S"}, {"frequency_cm-1": 423, "symmetry": "A1 (∥ c)", "relative_intensity": 51, "raman_active": true, "kinetic_energy": "Al 60%, S 40%", "motion": "stretches Al–S"}, {"frequency_cm-1": 427, "symmetry": "A2", "relative_intensity": null, "raman_active": true, "kinetic_energy": "S 56%, Al 41%", "motion": "stretches Al–S"}, {"frequency_cm-1": 427, "symmetry": "B1 (∥ a)", "relative_intensity": 49, "raman_active": true, "kinetic_energy": "Al 55%, S 44%", "motion": "stretches Al–S"}, {"frequency_cm-1": 428, "symmetry": "B2 (∥ b)", "relative_intensity": 3, "raman_active": true, "kinetic_energy": "Al 58%, S 42%", "motion": "stretches Al–S"}, {"frequency_cm-1": 431, "symmetry": "B1 (∥ a)", "relative_intensity": 5, "raman_active": true, "kinetic_energy": "S 58%, Al 42%", "motion": "stretches Al–S"}, {"frequency_cm-1": 450, "symmetry": "B2 (∥ b)", "relative_intensity": 100, "raman_active": true, "kinetic_energy": "Al 53%, S 46%", "motion": "stretches Al–S"}, {"frequency_cm-1": 453, "symmetry": "A1 (∥ c)", "relative_intensity": 11, "raman_active": true, "kinetic_energy": "Al 50%, S 49%", "motion": "stretches Al–S"}, {"frequency_cm-1": 458, "symmetry": "A2", "relative_intensity": null, "raman_active": true, "kinetic_energy": "Al 51%, S 47%", "motion": "stretches Al–S"}, {"frequency_cm-1": 491, "symmetry": "A2", "relative_intensity": null, "raman_active": true, "kinetic_energy": "Al 69%, S 31%", "motion": "stretches Al–S"}, {"frequency_cm-1": 495, "symmetry": "A1 (∥ c)", "relative_intensity": 0, "raman_active": true, "kinetic_energy": "Al 51%, S 49%", "motion": "stretches Al–S"}, {"frequency_cm-1": 498, "symmetry": "A2", "relative_intensity": null, "raman_active": true, "kinetic_energy": "Al 51%, S 49%", "motion": "stretches Al–S"}, {"frequency_cm-1": 499, "symmetry": "B1 (∥ a)", "relative_intensity": 5, "raman_active": true, "kinetic_energy": "Al 59%, S 41%", "motion": "stretches Al–S"}, {"frequency_cm-1": 499, "symmetry": "B1 (∥ a)", "relative_intensity": 63, "raman_active": true, "kinetic_energy": "Al 61%, S 39%", "motion": "stretches Al–S"}, {"frequency_cm-1": 500, "symmetry": "A1 (∥ c)", "relative_intensity": 20, "raman_active": true, "kinetic_energy": "Al 69%, S 31%", "motion": "stretches Al–S"}, {"frequency_cm-1": 505, "symmetry": "B2 (∥ b)", "relative_intensity": 51, "raman_active": true, "kinetic_energy": "Al 65%, S 35%", "motion": "stretches Al–S"}, {"frequency_cm-1": 535, "symmetry": "B2 (∥ b)", "relative_intensity": 14, "raman_active": true, "kinetic_energy": "Al 58%, S 42%", "motion": "stretches Al–S"}]}, "structure": {"cell": {"a": 14.886, "b": 6.386, "c": 6.079}, "sites": [["Zn", "2a", 0, 0.2528, 0], ["Al", "4b", 0.1247, 0.3486, 0.4617], ["Al", "4b", 0.2431, 0.8255, 0.4611], ["S", "2a", 0, 0.166, 0.3577], ["S", "4b", 0.1219, 0.6708, 0.3404], ["S", "4b", 0.1299, 0.3292, 0.8344], ["S", "4b", 0.2473, 0.1646, 0.3388]], "relaxed_in": "r²SCAN+rVV10", "starting_structure": "a calculated one from the Materials Project"}, "ground_state": {"method": "r²SCAN+rVV10", "program": "dft", "energy_above_hull_meV_per_atom": 102, "magnetic_order": "none"}, "notes_on_the_results": {"notes": ["The second strongest line, at 406 cm⁻¹, is 94% as strong as the strongest, so a small error could make them change places.", "The Born charges, as means over directions and each element's atoms, are 1.66 for Zn, 2.55 for Al and −1.70 for S. A line's dipole needn't follow from the mean Born charges, since their principal values run from 0.56 to 2.33 for Zn and from −2.63 to −0.72 for S."]}, "run_times": {"this_property": ["r²SCAN+rVV10 finite-difference Γ-point phonons with their ground state (24 atoms, 18 k-points): 4.7 min on 16 vCPUs (Intel Xeon).", "r²SCAN DFPT permittivity and Born charges with their ground state (24 atoms, 18 k-points, further k-points of its own for the field's response): 22 s on 16 vCPUs (AMD EPYC).", "Together these used 82 vCPU-minutes."]}}